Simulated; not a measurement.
{"formula": "ThOS", "space_group": "P4/nmm", "property": "band gap", "method": {"name": "HSE06, without phonons or spin–orbit coupling, but for the values that name the coupling", "program": "dft", "known_error": "In our tests on 150 semiconductors to which it gave 1 to 4 eV, HSE06 missed the measured gap by 0.3 eV on average, and was up to about 1 eV too narrow in ionic ones."}, "notes": ["The change that spin–orbit coupling makes to the gap is from HSE06 made self-consistent with it.", "In our tests on 16 gaps under 4 eV, HSE06 with the coupling was 0.2 eV narrower than measured on average, and it can be 1 eV narrower in an ionic crystal."], "values": {"band_gap_eV": 2.05, "gap_type": "direct", "valence_top_at": "Γ", "conduction_bottom_at": "Γ", "least_direct_gap_eV": 2.05, "band_gap_with_spin_orbit_eV": 1.91, "least_direct_gap_with_spin_orbit_eV": 1.91}, "measured": ["The measured optical gap is 2.22 eV, at an unstated temperature, by optical absorption, on a single crystal, taken here to be of the form with space group P4/nmm (Koscielski et al., Inorganic Chemistry, 2012).", "A measured optical gap includes the effect of vibrations, which usually narrow it, by as much as 1 eV in the widest gaps. The exciton's binding lowers it too, and only some calculations include that. It can lie above a calculated one where the gap is indirect or forbidden, or where it is read from a Tauc plot, which depends on the kind of transition that is assumed.", "Measured: band gap 2.22 eV (single crystal, single-crystal optical absorption)."], "structure": {"origin_choice": 2, "cell": {"a": 3.977, "c": 6.772}, "sites": [["Th", "2c", 0.25, 0.25, 0.1995], ["O", "2a", 0.75, 0.25, 0], ["S", "2c", 0.25, 0.25, 0.6393]], "relaxed_in": "r²SCAN", "starting_structure": "a measured one from the Crystallography Open Database"}, "ground_state": {"method": "r²SCAN", "program": "dft", "energy_above_hull_meV_per_atom": 0, "band_gap_eV": 1.53, "band_gap_with_spin_orbit_eV": 1.41, "magnetic_order": "none"}, "run_times": {"this_property": ["HSE06 single point, 2 runs (6 atoms): 10 s (108 k-points) and 12 s (75 k-points) on 16 vCPUs (Intel Xeon).", "HSE06+SOC single point (6 atoms, 75 k-points): 55 s on 16 vCPUs (Intel Xeon).", "Together these used 21 vCPU-minutes."]}}